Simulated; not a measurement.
{"material": "amorphous Ge₃₁Si₂₆Se₂₂Te₂₁", "family": "selector and phase-change alloys", "design": {"base": "Te", "second": "Si", "second_percent": 26, "third": "Ge", "third_percent": 31, "fourth": "Se", "fourth_percent": 22}, "nominal_atomic_percent": {"Ge": 31.0, "Se": 22.0, "Si": 26.0, "Te": 21.0}, "method": "One cell of this glass, which learned potentials quenched from the melt and DFT then relaxed. One cell's values scatter about the glass's. The melts were cooled under a load, which was chosen to bring six trial glasses near their measured densities. So fast a quench leaves more disorder than a real glass has, and the composition may really crystallise or unmix. VASP then calculated the cells in r²SCAN+rVV10 at one k-point, without spin. A cell counts as relaxed if no force is over 0.15 eV/Å. A learned potential proposes how the ions follow a strain or a field, and directions in which it slides are pinned. That can leave one cell's modulus a fifth too high. The moduli are Voigt's averages, an upper bound. Neighbours are counted within 0.4 Å of the sum of their covalent radii but not across four-membered rings, and their means are over the atoms. The mean bond length averages each kind of bond's median. The formation energy is from the elements' crystals and molecules, whose runs had their own cutoff and k-meshes, with no correction. The electrons' responses are plain r²SCAN's. The spectrum is of independent electrons on a finer mesh, with the empty bands raised by HSE06's shift. Tauc's line is fitted where α is 100,000 to 400,000 per cm. The index is at 1550 nm, from that spectrum alone. The index leaves out the defects' absorption, below the Tauc gap or under 0.25 eV in r²SCAN. A nearly gapless cell's index can be a fifth from the others'.", "check_against_measurements": {"summary": "Against measurements on chalcogenide films and glasses, this method's mean error, and its root-mean-square error in a change, were: density 3% low and 4% (32 cases, and 1 with no value); Young's modulus 14% low and 20% (32 cases); index 7% high and 11% (18 cases); dielectric constant κ 4% high and 24% (8 cases, and 2 with no value); Tauc gap 22% low and 29% (27 cases). Over amorphous materials of all sorts, they were 1% high and 2% for 50 bond lengths, and 1% high and 13% for 53 coordination numbers. Between like materials the Tauc gap did no better than predicting no change. There were too few cases to judge dielectric constant κ. No formation energy or thermal conductivity was compared.", "properties": {"density": {"bar": "met", "least_change_taken_as_resolved": "10%"}, "Young's modulus": {"bar": "missed, with an error in a change of 20%, against a bar of 13% and 44% for predicting no change", "least_change_taken_as_resolved": "22%"}, "refractive index": {"bar": "missed, with an error in a change of 11%, against a bar of 3.5% and 22% for predicting no change", "least_change_taken_as_resolved": "13%"}, "mean bond length": {"bar": "missed, with an error in a change of 2.7% among films, against a bar of 2% and 22% for predicting no change", "least_change_taken_as_resolved": "4%"}, "mean coordination number": {"bar": "missed, with an error in a change of 13% (15% among films), against a bar of 10% and 69% for predicting no change", "least_change_taken_as_resolved": "17%"}}, "failed": {"Tauc gap, between like materials": "an error in a change of 29%, against a bar of 9% and 24% for predicting no change"}}, "doubts": ["Its gap in r²SCAN is under 0.25 eV on the spectrum's finer mesh, and defect levels often inflate such a cell's ε∞, which here is 11.1."], "atoms_in_the_cell": {"Ge": 31, "Se": 22, "Si": 26, "Te": 21}, "density_g_per_cm3": 4.448, "youngs_modulus_gpa": 35.425, "mean_coordination": 3.14, "mean_bond_length_angstrom": 2.487, "formation_energy_ev_per_atom": -0.021, "static_dielectric_constant": 14.87, "refractive_index": 3.592, "tauc_gap_ev": 0.944, "bulk_modulus_gpa": 25.152, "shear_modulus_gpa": 13.999, "electronic_dielectric_constant": 11.105, "hse06_gap_between_levels_at_gamma_ev": 0.679, "failures": [], "structure_from_the_learned_potential": {"cubic_cell_side_angstrom": 14.123, "positions_angstrom": {"Ge": [[5.061, 10.031, 8.323], [3.521, 6.577, 10.02], [8.699, 4.711, 9.226], [2.05, 5.437, 0.263], [6.92, 12.29, 12.999], [3.42, 6.697, 6.017], [6.731, 6.116, 8.043], [13.747, 13.938, 3.658], [5.218, 0.246, 2.373], [2.823, 13.887, 5.925], [2.203, 1.669, 7.573], [10.393, 14.058, 10.288], [11.891, 6.839, 0.311], [0.291, 2.318, 11.467], [4.638, 5.095, 0.808], [3.494, 4.172, 5.697], [1.898, 2.624, 2.718], [4.633, 7.541, 8.012], [12.207, 4.351, 0.227], [7.389, 8.548, 4.085], [10.221, 1.652, 4.301], [9.317, 10.444, 0.503], [11.034, 5.12, 10.198], [2.01, 0.321, 3.68], [1.728, 7.802, 13.75], [12.977, 3.529, 9.688], [0.028, 7.462, 9.705], [0.245, 8.86, 7.679], [6.753, 10.591, 0.742], [1.915, 8.073, 11.188], [8.397, 1.004, 11.329]], "Se": [[13.335, 12.798, 1.559], [0.217, 5.349, 6.415], [13.864, 9.495, 2.537], [8.972, 8.665, 12.956], [8.163, 6.999, 6.097], [12.784, 11.626, 9.503], [6.987, 12.43, 2.482], [5.003, 2.361, 10.202], [4.746, 7.396, 4.075], [3.581, 8.978, 0.749], [10.654, 5.372, 3.511], [14.014, 1.636, 6.423], [10.658, 8.513, 8.834], [10.922, 10.717, 6.352], [9.609, 11.78, 10.176], [5.93, 4.11, 6.625], [2.453, 4.508, 9.418], [5.39, 2.942, 13.968], [0.376, 11.102, 5.153], [4.959, 13.654, 12.71], [11.317, 4.063, 6.538], [6.056, 13.014, 9.248]], "Si": [[7.389, 11.698, 10.642], [12.194, 2.311, 7.762], [13.603, 0.776, 0.708], [7.867, 4.789, 5.47], [11.341, 12.964, 6.227], [10.679, 0.443, 7.881], [1.08, 7.921, 3.538], [3.715, 10.903, 3.935], [12.24, 9.943, 8.021], [6.056, 0.446, 10.929], [8.49, 4.573, 3.206], [3.233, 8.768, 3.024], [2.516, 11.469, 5.908], [0.361, 5.247, 8.764], [0.376, 12.547, 8.232], [5.871, 11.721, 4.386], [13.657, 8.484, 0.485], [13.66, 13.232, 6.055], [1.082, 7.438, 5.901], [1.757, 10.664, 8.014], [11.196, 8.204, 12.592], [10.137, 7.023, 1.963], [9.154, 3.675, 7.093], [5.953, 3.66, 11.887], [8.2, 3.387, 11.244], [11.84, 7.397, 10.446]], "Te": [[9.995, 9.324, 2.96], [4.441, 3.568, 3.152], [1.54, 0.085, 9.685], [8.341, 2.207, 2.456], [10.164, 13.15, 4.036], [0.754, 5.572, 2.635], [7.717, 6.259, 1.489], [5.426, 6.124, 11.783], [0.073, 4.901, 12.608], [3.048, 12.575, 2.113], [12.765, 2.126, 2.751], [2.888, 10.42, 10.332], [8.787, 14.034, 13.656], [12.613, 10.254, 13.124], [1.875, 1.511, 0.25], [7.245, 10.519, 6.049], [8.467, 1.274, 6.95], [6.851, 9.311, 10.134], [9.931, 4.753, 12.587], [5.402, 14.106, 5.194], [12.352, 0.989, 12.638]]}}, "structure_relaxed_by_dft": {"cubic_cell_side_angstrom": 14.03, "positions_angstrom": {"Ge": [[5.103, 9.926, 8.023], [3.479, 6.635, 9.943], [8.635, 4.58, 9.134], [2.021, 5.336, 0.309], [6.891, 11.976, 13.008], [3.394, 6.538, 5.911], [6.692, 6.007, 7.993], [13.796, 13.929, 3.618], [5.288, 0.149, 2.238], [2.909, 13.784, 5.919], [2.281, 1.689, 7.518], [9.669, 14.003, 9.853], [11.767, 6.858, 0.304], [0.373, 2.459, 11.456], [4.595, 5.102, 0.863], [3.478, 4.015, 5.608], [2.031, 2.603, 2.795], [4.605, 7.461, 7.866], [12.01, 4.338, 0.242], [7.345, 8.438, 4.102], [10.187, 1.826, 3.907], [9.278, 10.498, 0.629], [10.909, 5.117, 10.126], [2.175, 0.302, 3.644], [1.749, 7.711, 13.694], [12.904, 3.56, 9.7], [0.014, 7.463, 9.688], [0.328, 8.841, 7.662], [6.69, 10.306, 0.875], [1.874, 8.097, 11.166], [8.197, 1.002, 11.494]], "Se": [[13.199, 12.764, 1.552], [0.092, 5.398, 6.386], [13.82, 9.542, 2.47], [8.951, 8.855, 12.814], [8.151, 6.767, 6.042], [12.663, 11.672, 9.334], [7.032, 12.234, 2.51], [4.81, 2.263, 10.264], [4.69, 7.169, 3.935], [3.582, 8.977, 0.709], [10.493, 5.302, 3.475], [14.015, 1.719, 6.341], [10.603, 8.467, 8.671], [10.895, 10.65, 6.216], [9.258, 11.708, 9.745], [5.845, 3.93, 6.678], [2.428, 4.533, 9.375], [5.318, 2.95, 13.903], [0.425, 11.058, 5.15], [4.995, 13.504, 12.937], [11.22, 3.926, 6.498], [5.712, 12.864, 9.365]], "Si": [[7.146, 11.508, 10.612], [12.267, 2.315, 7.765], [13.51, 0.799, 0.652], [7.729, 4.562, 5.397], [11.335, 12.88, 6.114], [10.829, 0.415, 7.824], [1.096, 7.954, 3.501], [3.749, 10.801, 3.948], [12.203, 9.908, 7.913], [5.887, 0.383, 11.044], [8.353, 4.461, 3.078], [3.272, 8.707, 2.983], [2.579, 11.387, 5.926], [0.338, 5.279, 8.719], [0.435, 12.513, 8.126], [5.889, 11.617, 4.412], [13.608, 8.452, 0.467], [13.627, 13.174, 5.955], [1.102, 7.413, 5.856], [1.842, 10.622, 8.051], [11.136, 8.263, 12.471], [10.053, 7.052, 1.994], [9.062, 3.485, 7.033], [5.826, 3.662, 11.82], [8.085, 3.39, 11.219], [11.731, 7.388, 10.354]], "Te": [[9.93, 9.251, 3.158], [4.605, 3.488, 3.15], [1.455, 0.175, 9.655], [8.371, 2.219, 1.962], [9.99, 13.212, 4.022], [0.729, 5.605, 2.669], [7.603, 6.342, 1.503], [5.372, 6.13, 11.717], [14.014, 4.99, 12.56], [3.105, 12.411, 2.054], [12.718, 2.224, 2.683], [2.722, 10.487, 10.448], [9.006, 13.563, 13.51], [12.714, 10.207, 12.895], [1.906, 1.536, 0.276], [7.246, 10.406, 6.144], [8.408, 1.043, 7.307], [6.715, 9.128, 9.989], [9.761, 4.822, 12.528], [5.468, 0.006, 5.14], [12.307, 1.103, 12.512]]}}, "run_times": ["melt and quench on a learned NEP in LAMMPS, and an anneal on PET-MAD-S 1.6, 6 runs (100 atoms): 1,159 to 1,689 s each on 4 vCPUs (AMD EPYC).", "r²SCAN+rVV10 relaxation in VASP, 6 runs (100 atoms): 347 to 2,303 s each on 16 vCPUs (AMD EPYC).", "r²SCAN response to a field in VASP, 4 runs (100 atoms): 2,263 to 4,394 s each on 16 vCPUs (AMD EPYC).", "r²SCAN+rVV10 force constants in VASP, 4 runs (100 atoms): 376 to 1,238 s each on 16 vCPUs (AMD EPYC).", "r²SCAN+rVV10 elastic constants in VASP, 6 runs (100 atoms): 773 to 1,198 s each on 16 vCPUs (AMD EPYC).", "HSE06 levels in VASP, 4 runs (100 atoms): 122 to 287 s each on 16 vCPUs (AMD EPYC).", "r²SCAN optical spectrum in VASP, 4 runs (100 atoms): 450 to 908 s each on 16 vCPUs (AMD EPYC)."]}